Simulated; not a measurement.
{"series": "Reduction of M(V) with 4 × fluoride, at a net charge of −1, to M(IV), with a proton for each electron", "what_changes": "the element M", "about": "These values are gathered from the members' own records, and the series may have further members that aren't given here. A pair of members is compared in the methods that have both. The methods disagree on it if two put it in opposite orders, each by more than any stated margin, and it's otherwise too close to tell if one is within that margin. Signs are counted likewise. A percentage is null where the mean size is within the margin. Agreement between methods doesn't show that they're right.", "quantities": [{"quantity": "standard potential against the hydrogen electrode, in V, with 12 outer waters", "methods_and_checks": ["Single points in def2-TZVPD and SMD water, with any CCSD(T) in a local approximation (DLPNO) and near its basis limit, on B3LYP-D4's structures and vibrations of the lowest forms that a learned potential proposed, at 25 °C. Any CCSD(T) has ωB97M-V's outer waters. All methods share their arrangements, which scatter by about 6 kJ/mol a solute, so small differences between members may be chance. Against 76 potentials that were measured, or follow from measured constants, ωB97M-V's values with 12 outer waters were 0.20 V off on average (34% of their mean size), with a mean error of +0.12. The other methods' average misses were: PBE0-D3(BJ) 0.19, r²SCAN-D4 0.31, CCSD(T) 0.08 (on 12). Between like-charged cases that differ only in the ion or the ligand, the 104 changes were off by 35% of their measured mean size, and 96% of the 83 of 0.2 V or more had the right sign. Within one oxidation state, the 46 changes were off by 14% of their measured mean size, and 100% of the 35 of 0.2 V or more had the right sign. The check of ωB97M-V, whose marks were 0.3 V, 50% and 85%, was passed."], "members": [{"member": "V", "note": "[VOF₄(H₂O)]⁻ + H⁺ + e⁻ ⇌ [VF₄(OH)(H₂O)]⁻.", "ωB97M-V": 0.9, "PBE0-D3(BJ)": 0.8, "r²SCAN-D4": 0.26}, {"member": "Mo", "note": "[MoOF₄(H₂O)]⁻ + H⁺ + e⁻ ⇌ [MoF₄(OH)(H₂O)]⁻.", "ωB97M-V": -0.21, "PBE0-D3(BJ)": -0.24, "r²SCAN-D4": -0.53}, {"member": "W", "note": "[WOF₄(H₂O)]⁻ + H⁺ + e⁻ ⇌ [WF₄(OH)(H₂O)]⁻.", "ωB97M-V": -0.66, "PBE0-D3(BJ)": -0.71, "r²SCAN-D4": -0.93}], "agreement": {"margin": 0.05, "all methods": {"on_each_member's_sign": {"agree": 3, "disagree": 0}, "on_each_pair's_order": {"agree": 3, "disagree": 0}}, "PBE0-D3(BJ) against ωB97M-V": {"on_each_member's_sign": {"agree": 3, "disagree": 0}, "on_each_pair's_order": {"agree": 3, "disagree": 0}, "mean_difference": -0.06, "mean_absolute_difference_as_percent_of_the_mean_size": 10.2, "mean_absolute_difference_in_changes_between_members_as_percent_of_their_mean_size": 4.5}, "r²SCAN-D4 against ωB97M-V": {"on_each_member's_sign": {"agree": 3, "disagree": 0}, "on_each_pair's_order": {"agree": 3, "disagree": 0}, "mean_difference": -0.41, "mean_absolute_difference_as_percent_of_the_mean_size": 69.5, "mean_absolute_difference_in_changes_between_members_as_percent_of_their_mean_size": 23.7}}}, {"quantity": "standard potential against the hydrogen electrode, in V, with no outer waters", "methods_and_checks": ["Single points in def2-TZVPD and SMD water, with any CCSD(T) in a local approximation (DLPNO) and near its basis limit, on B3LYP-D4's structures and vibrations of the lowest forms that a learned potential proposed, at 25 °C. Each species' form was chosen by ωB97M-V, allowing for outer waters, and so needn't be its lowest without them, or in another method. Against 76 potentials that were measured, or follow from measured constants, ωB97M-V's values with no outer waters were 0.47 V off on average (83% of their mean size), with a mean error of +0.43. The other methods' average misses were: PBE0-D3(BJ) 0.36, r²SCAN-D4 0.27, LC-ωPBE-D3(BJ) 0.44, CCSD(T) 0.29 (on 12). Between like-charged cases that differ only in the ion or the ligand, the 104 changes were off by 29% of their measured mean size, and 99% of the 83 of 0.2 V or more had the right sign. Within one oxidation state, the 46 changes were off by 18% of their measured mean size, and 100% of the 35 of 0.2 V or more had the right sign. The check of ωB97M-V, whose marks were 0.3 V, 50% and 85%, was missed."], "members": [{"member": "V", "note": "[VOF₄(H₂O)]⁻ + H⁺ + e⁻ ⇌ [VF₄(OH)(H₂O)]⁻.", "ωB97M-V": 0.77, "PBE0-D3(BJ)": 0.65, "r²SCAN-D4": 0.08, "LC-ωPBE-D3(BJ)": 0.72}, {"member": "Mo", "note": "[MoOF₄(H₂O)]⁻ + H⁺ + e⁻ ⇌ [MoF₄(OH)(H₂O)]⁻.", "ωB97M-V": -0.34, "PBE0-D3(BJ)": -0.42, "r²SCAN-D4": -0.7, "LC-ωPBE-D3(BJ)": -0.27}, {"member": "W", "note": "[WOF₄(H₂O)]⁻ + H⁺ + e⁻ ⇌ [WF₄(OH)(H₂O)]⁻.", "ωB97M-V": -0.87, "PBE0-D3(BJ)": -0.93, "r²SCAN-D4": -1.16, "LC-ωPBE-D3(BJ)": -0.79}], "agreement": {"margin": 0.05, "all methods": {"on_each_member's_sign": {"agree": 3, "disagree": 0}, "on_each_pair's_order": {"agree": 3, "disagree": 0}}, "PBE0-D3(BJ) against ωB97M-V": {"on_each_member's_sign": {"agree": 3, "disagree": 0}, "on_each_pair's_order": {"agree": 3, "disagree": 0}, "mean_difference": -0.0867, "mean_absolute_difference_as_percent_of_the_mean_size": 13.1, "mean_absolute_difference_in_changes_between_members_as_percent_of_their_mean_size": 3.7}, "r²SCAN-D4 against ωB97M-V": {"on_each_member's_sign": {"agree": 3, "disagree": 0}, "on_each_pair's_order": {"agree": 3, "disagree": 0}, "mean_difference": -0.447, "mean_absolute_difference_as_percent_of_the_mean_size": 67.7, "mean_absolute_difference_in_changes_between_members_as_percent_of_their_mean_size": 24.4}, "LC-ωPBE-D3(BJ) against ωB97M-V": {"on_each_member's_sign": {"agree": 3, "disagree": 0}, "on_each_pair's_order": {"agree": 3, "disagree": 0}, "mean_difference": 0.0333, "mean_absolute_difference_as_percent_of_the_mean_size": 10.1, "mean_absolute_difference_in_changes_between_members_as_percent_of_their_mean_size": 7.9}}}]}